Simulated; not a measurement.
{"material": "Fm-3m TiC(100) on P6₂22 NbSi₂(10-10)", "family": "joints between two conductors", "design": {"substrate": "NbSi2", "film": "TiC", "fit": 1}, "method": "One abrupt interface between two stoichiometric slabs in vacuum, at 0 K, with the film strained to the substrate. Indices are on the axes of each space group's standard setting. Each crystal was relaxed beforehand in r²SCAN+rVV10 in VASP. The learned potential PET-MAD ranked its faces and endings, and with D3 chose the arrangement, and but for magnetic metals and some other magnets set the film's thinning and inner displacements and each slab's far face, which DFT holds as they are. r²SCAN+rVV10 in our DFT code (PAW, 480 eV, dipole correction) relaxed up to 6 Å on each side of the interface, and the same atoms of each slab alone, for up to three pairs of endings. The values are those of the pair with the highest work of separation less the cost of its two cuts, which is the potential's less what the bare slabs gain in DFT.", "check_against_measurements": {"summary": "The works were compared with published values for 30 pairs. The 6 pairs of solid elements, whose values rest on estimated surface energies, were 0.27 J/m² off (root mean square), but the 24 of a metal on a carbide, nitride or boride, mostly measured as liquid drops and then raised by 28% (the median by which the solid metals' calculated surface energies exceed their liquids' measured surface tensions), were 1.3 J/m² too high on average, and their differences hardly beat predicting none (1.15 against 1.26 J/m²). The work functions of 41 faces, nearly all of elements, were 0.31 eV off, and 0.11 eV too low on average. Works between other compounds, and the distance, are unchecked. About a fifth of the library was added after this comparison: most of its magnets, ordered alloys and semimetals, every crystal of over 24 atoms, and those with Pr, Nd or a noble gas.", "properties": {"work of separation": {"bar": "missed, with an error in a change of 1.18 J/m², against a bar of 0.45 and 1.44 for predicting no change", "least_change_taken_as_resolved": "1.45 J/m²"}, "contact potential": {"bar": "missed, with an error in a change of 0.41 eV, against a bar of 0.30 and 0.82 for predicting no change", "least_change_taken_as_resolved": "0.45 eV"}}}, "warnings": ["Nothing tests how far the two crystals would react in time, or whether this interface could be grown. Other faces, endings or oxygen contents can give very different values."], "caution": "Some of these results are doubtful; see the notes after them.", "substrate": {"formula": "NbSi2", "space_group": "P6_222", "lattice_lengths_A": [4.785, 4.785, 6.576], "face": "(10-10)", "cells_in_the_ending": 1, "outer_planes_before_relaxing": "Si₂, Si at 0.7 Å, Nb₂ at 1.4 Å, Si at 2.2 Å", "on_the_relaxed_bare_face": "each element's outermost atom lies at a depth of 0.0 Å for Si and 1.1 Å for Nb", "bare_work_function_eV": 4.45}, "film": {"formula": "TiC", "space_group": "Fm-3m", "lattice_lengths_A": [4.326, 4.326, 4.326], "face": "(100)", "cells_in_the_ending": 1, "outer_planes_before_relaxing": "TiC, TiC at 2.2 Å", "on_the_relaxed_bare_face": "each element's outermost atom lies at a depth of 0.0 Å for C and 0.1 Å for Ti", "note": "The lattice lengths are the unstrained crystal's, and the bare levels the strained film's.", "bare_work_function_eV": 4.57}, "fit": "10 cells of TiC(100) on 3 of NbSi₂(10-10), with [01-3] along [0001], in 94.4 Å² and 201 atoms; the film is strained by +4.9% and −3.9% in the plane and +0.0% along its normal", "values": {"work_of_separation_J_per_m2": 2.48, "shortest_distance_across_A": 1.83, "contact_potential_eV": 0.13}, "standard_errors": {"work_of_separation_J_per_m2": 0.01, "contact_potential_eV": 0.42, "shortest_distance_across_A": 0.01}, "definitions": {"work_of_separation_J_per_m2": "The energy to part the interface into two relaxed slabs, with the film still strained.", "shortest_distance_across_A": "The shortest distance between an atom of the substrate and one of the film.", "contact_potential_eV": "The film's work function less the substrate's, on the bare faces that join.", "standard_errors": "Rough allowances for tied endings, a field in a slab, charge in r²SCAN's bands or a semimetal's gap on the k-mesh. They aren't statistical, and leave out the method's own error."}, "search": ["the learned potential PET-MAD, with D3's dispersion, relaxed 48 placings of 3 pairs of endings, and has a work of separation of 2.91 J/m² for this one", "NbSi₂ ends, before relaxing and in one cell of its face, in Si₂, Si at 0.7 Å, Nb₂ at 1.4 Å, Si at 2.2 Å", "TiC ends, before relaxing and in one cell of its face, in TiC, TiC at 2.2 Å"], "other_endings": ["in the same DFT with NbSi₂ ending in Nb, Si₂ at 0.7 Å, Si at 1.3 Å, Nb₂ at 2.1 Å, which ranks 0.03 J/m² behind: contact potential +0.97 eV and work of separation 2.46 J/m², with a bare work function of 3.60 eV for NbSi₂ and C–Si nearest across (its joined cell's furthest atom, of Si, moved 1.32 Å; less sure, for a rearranged joined cell)", "in the same DFT with NbSi₂ ending in Si₂, Nb at 0.7 Å, Si₂ at 1.3 Å, Si at 2.0 Å, which ranks 0.25 J/m² behind: contact potential −0.24 eV and work of separation 2.49 J/m², with a bare work function of 4.81 eV for NbSi₂ and C–Si nearest across (its joined cell's furthest atom, of Si, moved 1.05 Å)", "another pair of endings ties with the first, in this ranking or in the potential's alone, so its values could have come first"], "bonding": "shortest distance across 1.83 Å (C–Si, the film's atom first); contacts within 1.17 times their covalent radii and 0.7 Å of both atoms' shortest: C–Si 8.5 per nm² at 1.83–1.98 Å, Ti–Si 5.3 per nm² at 2.47–2.73 Å, C–Nb 1.1 per nm² at 2.67 Å, Ti–Nb 3.2 per nm² at 3.34–3.39 Å", "structure": {"cell_A": [[0.0, 6.576, 0.0], [-14.354, 0.0, 0.0], [0.0, 0.0, 38.4]], "symbols": "Nb Si Si Si Nb Nb Si Si Si Nb Si Si Si Nb Nb Si Si Si Nb Si Si Si Nb Nb Si Si Si Nb Si Si Si Nb Nb Si Si Si Nb Si Si Si Nb Nb Si Si Si Nb Si Si Si Nb Nb Si Si Si Nb Si Si Si Nb Nb Si Si Si Nb Si Si Si Nb Nb Si Si Si Nb Si Si Si Nb Nb Si Si Si Ti C Ti C Ti C Ti C Ti C Ti C Ti C Ti C Ti C Ti C Ti C Ti C Ti C Ti C Ti C Ti C Ti C Ti C Ti C Ti C Ti C Ti C Ti C Ti C Ti C Ti C Ti C Ti C Ti C Ti C Ti C Ti C Ti C Ti C Ti C Ti C Ti C Ti C Ti C Ti C Ti C Ti C Ti C Ti C Ti C Ti C Ti C Ti C Ti C Ti C Ti C Ti C Ti C Ti C Ti C Ti C Ti C Ti C Ti C Ti C", "substrate_atoms": 81, "positions_from_the_learned_potential_A": [[-4.79, 2.19, 7.23], [-8.44, 6.56, 7.62], [-5.92, 4.39, 7.63], [-7.18, 2.19, 8.27], [-5.96, 0.02, 9.06], [-8.39, 4.37, 9.05], [-4.78, 2.19, 9.85], [-5.94, 4.38, 10.43], [-8.41, 0.0, 10.43], [-7.18, 2.19, 11.13], [-5.92, 6.57, 11.76], [-8.43, 4.39, 11.75], [-9.57, 2.19, 12.42], [-8.37, 0.0, 13.17], [-5.98, 4.38, 13.17], [-7.15, 2.16, 13.94], [-8.32, 4.33, 14.51], [-6.02, 6.52, 14.66], [-4.78, 2.16, 15.22], [-8.31, 6.44, 15.9], [-6.08, 4.31, 15.89], [-7.16, 1.99, 16.61], [-6.03, 6.35, 17.47], [-8.53, 4.13, 17.13], [-4.81, 2.0, 17.76], [-6.46, 3.61, 18.52], [-8.41, 6.13, 18.6], [-0.0, 2.19, 7.23], [-3.65, 6.56, 7.62], [-1.13, 4.39, 7.63], [-2.4, 2.19, 8.27], [-1.18, 0.02, 9.06], [-3.6, 4.37, 9.05], [-14.35, 2.19, 9.85], [-1.16, 4.38, 10.43], [-3.63, 0.0, 10.43], [-2.39, 2.19, 11.13], [-1.13, 6.57, 11.76], [-3.65, 4.39, 11.75], [-4.78, 2.19, 12.42], [-3.59, 0.0, 13.17], [-1.2, 4.38, 13.17], [-2.4, 2.2, 13.84], [-3.54, 4.42, 14.64], [-1.28, 0.03, 14.54], [-0.01, 2.25, 15.18], [-3.53, 6.53, 16.11], [-1.22, 4.52, 15.95], [-2.4, 2.37, 16.28], [-1.05, 0.33, 17.18], [-3.56, 4.29, 17.67], [-14.21, 2.64, 18.51], [-1.03, 4.98, 18.63], [-2.44, 1.92, 18.64], [-9.57, 2.19, 7.23], [-13.22, 6.56, 7.62], [-10.7, 4.39, 7.63], [-11.96, 2.19, 8.27], [-10.75, 0.02, 9.06], [-13.17, 4.37, 9.05], [-9.57, 2.19, 9.85], [-10.73, 4.38, 10.43], [-13.2, 0.0, 10.43], [-11.96, 2.19, 11.13], [-10.7, 6.57, 11.76], [-13.22, 4.39, 11.75], [-14.35, 2.19, 12.42], [-13.16, 0.0, 13.17], [-10.77, 4.38, 13.17], [-11.95, 2.2, 13.96], [-13.1, 4.41, 14.55], [-10.82, 6.57, 14.53], [-9.55, 2.14, 15.23], [-13.06, 0.08, 15.83], [-10.86, 4.36, 15.82], [-11.99, 2.22, 16.66], [-10.7, 6.56, 17.17], [-13.16, 4.5, 17.2], [-9.61, 1.95, 18.45], [-10.92, 4.35, 18.54], [-12.88, 0.26, 18.52], [-12.54, 0.42, 31.07], [-13.26, 5.02, 31.17], [-13.26, 5.03, 28.98], [-12.54, 0.42, 29.0], [-12.54, 0.42, 26.84], [-13.26, 5.02, 26.85], [-13.25, 5.01, 24.7], [-12.54, 0.41, 24.68], [-12.55, 0.4, 22.54], [-13.26, 4.99, 22.53], [-13.28, 4.95, 20.48], [-12.58, 0.37, 20.36], [-9.67, 1.74, 31.07], [-10.39, 6.34, 31.17], [-10.39, 6.34, 28.98], [-9.67, 1.74, 29.0], [-9.67, 1.74, 26.84], [-10.39, 6.34, 26.85], [-10.39, 6.35, 24.69], [-9.67, 1.74, 24.68], [-9.65, 1.77, 22.52], [-10.39, 6.36, 22.51], [-10.41, 6.38, 20.45], [-9.67, 1.8, 20.36], [-11.11, 4.37, 31.07], [-11.82, 2.39, 31.17], [-11.82, 2.4, 28.98], [-11.1, 4.37, 29.0], [-11.1, 4.37, 26.84], [-11.82, 2.39, 26.85], [-11.82, 2.39, 24.69], [-11.1, 4.36, 24.68], [-11.09, 4.37, 22.53], [-11.82, 2.38, 22.49], [-11.84, 2.38, 20.46], [-11.08, 4.38, 20.39], [-5.36, 0.42, 31.07], [-6.08, 5.02, 31.17], [-6.08, 5.03, 28.98], [-5.36, 0.42, 29.0], [-5.36, 0.42, 26.84], [-6.08, 5.02, 26.85], [-6.09, 5.03, 24.69], [-5.36, 0.43, 24.67], [-5.36, 0.45, 22.55], [-6.06, 5.05, 22.53], [-6.0, 5.12, 20.5], [-5.38, 0.45, 20.21], [-6.8, 3.05, 31.07], [-7.52, 1.08, 31.17], [-7.52, 1.08, 28.98], [-6.8, 3.05, 29.0], [-6.8, 3.05, 26.84], [-7.52, 1.08, 26.85], [-7.52, 1.09, 24.69], [-6.8, 3.06, 24.68], [-6.79, 3.09, 22.53], [-7.5, 1.12, 22.5], [-7.45, 1.14, 20.43], [-6.76, 3.15, 20.32], [-8.23, 5.68, 31.07], [-8.95, 3.71, 31.17], [-8.95, 3.71, 28.98], [-8.23, 5.68, 29.0], [-8.23, 5.68, 26.84], [-8.95, 3.71, 26.85], [-8.95, 3.72, 24.68], [-8.23, 5.69, 24.68], [-8.24, 5.72, 22.53], [-8.93, 3.74, 22.5], [-8.91, 3.77, 20.39], [-8.27, 5.78, 20.42], [-2.49, 1.74, 31.07], [-3.21, 6.34, 31.17], [-3.21, 6.34, 28.98], [-2.49, 1.74, 29.0], [-2.49, 1.74, 26.84], [-3.21, 6.34, 26.85], [-3.21, 6.34, 24.69], [-2.5, 1.72, 24.7], [-2.51, 1.71, 22.57], [-3.22, 6.33, 22.49], [-3.24, 6.32, 20.39], [-2.51, 1.7, 20.45], [-3.93, 4.37, 31.07], [-4.65, 2.39, 31.17], [-4.65, 2.4, 28.98], [-3.93, 4.37, 29.0], [-3.93, 4.37, 26.84], [-4.65, 2.39, 26.85], [-4.65, 2.4, 24.69], [-3.93, 4.37, 24.68], [-3.93, 4.37, 22.55], [-4.65, 2.41, 22.5], [-4.64, 2.43, 20.41], [-3.9, 4.37, 20.26], [-13.98, 3.05, 31.07], [-0.34, 1.08, 31.17], [-0.34, 1.08, 28.98], [-13.97, 3.05, 29.0], [-13.98, 3.05, 26.84], [-0.34, 1.08, 26.85], [-0.34, 1.06, 24.7], [-13.97, 3.04, 24.69], [-13.99, 3.01, 22.55], [-0.35, 1.04, 22.54], [-0.38, 1.0, 20.48], [-13.99, 2.95, 20.4], [-1.06, 5.68, 31.07], [-1.78, 3.71, 31.17], [-1.78, 3.71, 28.98], [-1.05, 5.68, 29.0], [-1.06, 5.68, 26.84], [-1.78, 3.71, 26.85], [-1.78, 3.7, 24.71], [-1.06, 5.67, 24.7], [-1.07, 5.64, 22.56], [-1.79, 3.68, 22.58], [-1.83, 3.65, 20.55], [-1.04, 5.57, 20.41]], "relaxed_positions_A": [[-4.79, 2.19, 7.23], [-8.44, 6.56, 7.62], [-5.92, 4.39, 7.63], [-7.18, 2.19, 8.27], [-5.96, 0.02, 9.06], [-8.39, 4.37, 9.05], [-4.78, 2.19, 9.85], [-5.94, 4.38, 10.43], [-8.41, 0.0, 10.43], [-7.18, 2.19, 11.13], [-5.92, 6.57, 11.76], [-8.43, 4.39, 11.75], [-9.57, 2.19, 12.42], [-8.37, 0.0, 13.17], [-5.98, 4.38, 13.17], [-7.17, 2.17, 13.93], [-8.33, 4.34, 14.54], [-6.02, 6.54, 14.65], [-4.77, 2.18, 15.24], [-8.31, 6.49, 15.92], [-6.11, 4.32, 15.89], [-7.16, 2.03, 16.6], [-5.99, 6.35, 17.52], [-8.53, 4.2, 17.18], [-4.87, 2.03, 17.82], [-6.49, 3.63, 18.58], [-8.38, 6.21, 18.64], [-0.0, 2.19, 7.23], [-3.65, 6.56, 7.62], [-1.13, 4.39, 7.63], [-2.4, 2.19, 8.27], [-1.18, 0.02, 9.06], [-3.6, 4.37, 9.05], [-14.35, 2.19, 9.85], [-1.16, 4.38, 10.43], [-3.63, 0.0, 10.43], [-2.39, 2.19, 11.13], [-1.13, 6.57, 11.76], [-3.65, 4.39, 11.75], [-4.78, 2.19, 12.42], [-3.59, 0.0, 13.17], [-1.2, 4.38, 13.17], [-2.4, 2.2, 13.85], [-3.54, 4.4, 14.64], [-1.26, 0.03, 14.57], [-0.02, 2.24, 15.22], [-3.52, 6.53, 16.09], [-1.22, 4.49, 15.96], [-2.39, 2.34, 16.33], [-1.06, 0.29, 17.24], [-3.63, 4.27, 17.69], [-14.19, 2.56, 18.51], [-1.07, 4.88, 18.65], [-2.47, 1.87, 18.7], [-9.57, 2.19, 7.23], [-13.22, 6.56, 7.62], [-10.7, 4.39, 7.63], [-11.96, 2.19, 8.27], [-10.75, 0.02, 9.06], [-13.17, 4.37, 9.05], [-9.57, 2.19, 9.85], [-10.73, 4.38, 10.43], [-13.2, 0.0, 10.43], [-11.96, 2.19, 11.13], [-10.7, 6.57, 11.76], [-13.22, 4.39, 11.75], [-14.35, 2.19, 12.42], [-13.16, 0.0, 13.17], [-10.77, 4.38, 13.17], [-11.96, 2.2, 13.96], [-13.11, 4.41, 14.58], [-10.81, 6.57, 14.56], [-9.54, 2.15, 15.24], [-13.05, 0.09, 15.87], [-10.86, 4.35, 15.86], [-11.96, 2.23, 16.64], [-10.69, 6.55, 17.22], [-13.18, 4.51, 17.26], [-9.58, 1.98, 18.48], [-10.95, 4.37, 18.6], [-12.83, 0.21, 18.6], [-12.54, 0.42, 31.16], [-13.26, 5.02, 31.26], [-13.26, 5.02, 29.07], [-12.54, 0.42, 29.09], [-12.54, 0.42, 26.93], [-13.26, 5.02, 26.94], [-13.25, 5.01, 24.79], [-12.54, 0.41, 24.77], [-12.55, 0.39, 22.64], [-13.26, 4.98, 22.61], [-13.29, 4.94, 20.58], [-12.58, 0.36, 20.46], [-9.67, 1.73, 31.16], [-10.39, 6.34, 31.26], [-10.39, 6.34, 29.07], [-9.67, 1.73, 29.09], [-9.67, 1.73, 26.93], [-10.39, 6.33, 26.94], [-10.38, 6.34, 24.78], [-9.67, 1.74, 24.76], [-9.65, 1.76, 22.62], [-10.39, 6.35, 22.59], [-10.41, 6.36, 20.55], [-9.68, 1.8, 20.41], [-11.11, 4.36, 31.16], [-11.82, 2.39, 31.26], [-11.83, 2.39, 29.07], [-11.1, 4.36, 29.09], [-11.11, 4.36, 26.93], [-11.82, 2.39, 26.94], [-11.82, 2.38, 24.77], [-11.1, 4.36, 24.76], [-11.09, 4.36, 22.63], [-11.82, 2.38, 22.58], [-11.83, 2.37, 20.54], [-11.09, 4.37, 20.47], [-5.37, 0.42, 31.16], [-6.08, 5.02, 31.26], [-6.08, 5.02, 29.07], [-5.36, 0.42, 29.09], [-5.36, 0.42, 26.93], [-6.08, 5.02, 26.94], [-6.09, 5.03, 24.79], [-5.37, 0.43, 24.76], [-5.36, 0.45, 22.67], [-6.06, 5.05, 22.62], [-5.99, 5.11, 20.58], [-5.37, 0.44, 20.34], [-6.8, 3.05, 31.16], [-7.52, 1.08, 31.26], [-7.52, 1.08, 29.07], [-6.8, 3.05, 29.09], [-6.8, 3.05, 26.93], [-7.52, 1.07, 26.94], [-7.52, 1.09, 24.78], [-6.8, 3.06, 24.77], [-6.78, 3.09, 22.64], [-7.5, 1.11, 22.59], [-7.45, 1.12, 20.53], [-6.75, 3.13, 20.4], [-8.24, 5.68, 31.16], [-8.95, 3.71, 31.26], [-8.96, 3.71, 29.07], [-8.23, 5.68, 29.09], [-8.24, 5.68, 26.93], [-8.95, 3.7, 26.94], [-8.95, 3.72, 24.77], [-8.24, 5.69, 24.76], [-8.23, 5.72, 22.63], [-8.93, 3.73, 22.58], [-8.9, 3.76, 20.51], [-8.26, 5.76, 20.47], [-2.49, 1.73, 31.16], [-3.21, 6.34, 31.26], [-3.21, 6.34, 29.07], [-2.49, 1.73, 29.09], [-2.49, 1.73, 26.93], [-3.21, 6.33, 26.94], [-3.21, 6.34, 24.79], [-2.5, 1.72, 24.79], [-2.52, 1.7, 22.67], [-3.22, 6.32, 22.58], [-3.23, 6.31, 20.5], [-2.52, 1.7, 20.52], [-3.93, 4.36, 31.16], [-4.65, 2.39, 31.26], [-4.65, 2.39, 29.07], [-3.93, 4.36, 29.09], [-3.93, 4.36, 26.93], [-4.65, 2.39, 26.94], [-4.65, 2.4, 24.8], [-3.93, 4.36, 24.77], [-3.94, 4.37, 22.67], [-4.65, 2.4, 22.59], [-4.65, 2.42, 20.51], [-3.91, 4.38, 20.34], [-13.98, 3.05, 31.16], [-0.34, 1.08, 31.26], [-0.34, 1.08, 29.07], [-13.97, 3.05, 29.09], [-13.98, 3.05, 26.93], [-0.34, 1.07, 26.94], [-0.34, 1.06, 24.79], [-13.97, 3.03, 24.77], [-13.99, 3.0, 22.66], [-0.35, 1.03, 22.62], [-0.38, 1.0, 20.58], [-13.98, 2.93, 20.44], [-1.06, 5.68, 31.16], [-1.78, 3.71, 31.26], [-1.78, 3.71, 29.07], [-1.06, 5.68, 29.09], [-1.06, 5.68, 26.93], [-1.78, 3.7, 26.94], [-1.78, 3.69, 24.8], [-1.06, 5.67, 24.78], [-1.08, 5.63, 22.67], [-1.8, 3.68, 22.66], [-1.85, 3.64, 20.65], [-1.06, 5.57, 20.44]], "largest_force_eV_per_A": 0.029}, "notes_on_the_results": {"warnings": ["The joined cell has rearranged, moving an atom of Si in NbSi₂ by 2.2 Å, and another search could end elsewhere."]}, "run_times": ["structure search with the learned potential PET-MAD and D3 (201 atoms): 574 s on 16 vCPUs (AMD EPYC).", "r²SCAN+rVV10 relaxation of a slab in our DFT code, 7 runs (81 to 201 atoms): 128 to 1,670 s each on 16 vCPUs (AMD EPYC, Intel Xeon).", "r²SCAN+rVV10 single point of a slab in our DFT code, 7 runs (81 to 201 atoms): 38 to 628 s each on 16 vCPUs (AMD EPYC, Intel Xeon)."]}